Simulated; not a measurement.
{"formula": "Li2Al2Si3O10·2H2O", "space_group": "Fdd2", "property": "infrared spectrum", "method": {"name": "r²SCAN, from the harmonic vibrations at Γ and the Born charges", "program": "dft", "known_error": "In our tests of r²SCAN on 200 measured infrared and Raman lines of 41 crystals, half of the frequencies were within 1.6% and nine in ten within 7%, soft ones worst, but no intensity was compared with a measurement."}, "notes": ["By symmetry, the optical modes are 34A2, seen in Raman spectra alone; and 33A1 + 34B1 + 34B2, seen in both Raman and infrared spectra.", "Only a few kinds of bond are examined in naming a mode's motion, so it may also stretch others.", "The lines are at their harmonic, transverse frequencies. Stability away from Γ wasn't calculated. Intensities are areas, averaged over directions and for a mole of the formula as it's written. A relative one has the largest as 100, and is null where symmetry forbids the line. Brackets give the direction of the field that is absorbed. Only the main shares of the kinetic energy are given.", "Harmonic stretches of bonds to H lie several per cent above the real ones.", "The remaining notes are on the crystal's structure and ground state.", "The gap in r²SCAN is typically 20 to 30% too narrow, by our tests."], "caution": "Some of these results are doubtful; see the notes after them.", "structure": {"cell": {"a": 17.453, "b": 18.71, "c": 6.459}, "sites": [["Li", "16b", 0.0294, 0.2051, 0], ["Al", "16b", 0.0362, 0.4074, 0.266], ["H", "16b", 0.0311, 0.3473, 0.8466], ["H", "16b", 0.0908, 0.3043, 0.7181], ["Si", "8a", 0, 0, 0.3795], ["Si", "16b", 0.1035, 0.0334, 0.0099], ["O", "16b", 0.0083, 0.428, 0.0146], ["O", "16b", 0.0387, 0.3028, 0.7694], ["O", "16b", 0.0428, 0.0929, 0.9316], ["O", "16b", 0.0628, 0.3182, 0.2852], ["O", "16b", 0.0771, 0.0054, 0.2387], ["O", "16b", 0.1082, 0.4663, 0.3507]], "relaxed_in": "r²SCAN", "starting_structure": "a calculated one from the Open Quantum Materials Database"}, "values": {"infrared_active_lines": 101, "strongest_line_cm-1": 957, "its_intensity_km_per_mol": 1315, "total_intensity_km_per_mol": 15088, "highest_polar_longitudinal_frequency_cm-1": 3735, "lines": [{"frequency_cm-1": 67, "symmetry": "B2 (∥ b)", "relative_intensity": 0, "raman_active": true, "kinetic_energy": "O 80%"}, {"frequency_cm-1": 85, "symmetry": "B1 (∥ a)", "relative_intensity": 0, "raman_active": true, "kinetic_energy": "O 78%, Si 16%"}, {"frequency_cm-1": 85, "symmetry": "A2", "relative_intensity": null, "raman_active": true, "kinetic_energy": "O 85%"}, {"frequency_cm-1": 100, "symmetry": "A1 (∥ c)", "relative_intensity": 0, "raman_active": true, "kinetic_energy": "O 90%"}, {"frequency_cm-1": 100, "symmetry": "A2", "relative_intensity": null, "raman_active": true, "kinetic_energy": "O 62%, Si 22%"}, {"frequency_cm-1": 111, "symmetry": "B1 (∥ a)", "relative_intensity": 1, "raman_active": true, "kinetic_energy": "O 82%"}, {"frequency_cm-1": 116, "symmetry": "A1 (∥ c)", "relative_intensity": 6, "raman_active": true, "kinetic_energy": "O 71%, Li 17%"}, {"frequency_cm-1": 118, "symmetry": "B2 (∥ b)", "relative_intensity": 2, "raman_active": true, "kinetic_energy": "O 78%"}, {"frequency_cm-1": 128, "symmetry": "B1 (∥ a)", "relative_intensity": 0, "raman_active": true, "kinetic_energy": "O 78%", "motion": "shifts H₂O groups"}, {"frequency_cm-1": 129, "symmetry": "B2 (∥ b)", "relative_intensity": 3, "raman_active": true, "kinetic_energy": "O 73%"}, {"frequency_cm-1": 132, "symmetry": "A2", "relative_intensity": null, "raman_active": true, "kinetic_energy": "O 70%", "motion": "shifts H₂O groups"}, {"frequency_cm-1": 135, "symmetry": "A2", "relative_intensity": null, "raman_active": true, "kinetic_energy": "O 79%", "motion": "shifts H₂O groups"}, {"frequency_cm-1": 138, "symmetry": "A1 (∥ c)", "relative_intensity": 4, "raman_active": true, "kinetic_energy": "O 74%, Al 15%"}, {"frequency_cm-1": 140, "symmetry": "B2 (∥ b)", "relative_intensity": 0, "raman_active": true, "kinetic_energy": "O 81%"}, {"frequency_cm-1": 150, "symmetry": "A1 (∥ c)", "relative_intensity": 0, "raman_active": true, "kinetic_energy": "O 84%", "motion": "shifts H₂O groups"}, {"frequency_cm-1": 153, "symmetry": "B2 (∥ b)", "relative_intensity": 3, "raman_active": true, "kinetic_energy": "O 82%"}, {"frequency_cm-1": 154, "symmetry": "B1 (∥ a)", "relative_intensity": 0, "raman_active": true, "kinetic_energy": "O 84%"}, {"frequency_cm-1": 158, "symmetry": "A2", "relative_intensity": null, "raman_active": true, "kinetic_energy": "O 69%, Li 18%", "motion": "shifts H₂O groups"}, {"frequency_cm-1": 158, "symmetry": "B1 (∥ a)", "relative_intensity": 0, "raman_active": true, "kinetic_energy": "O 79%", "motion": "shifts H₂O groups"}, {"frequency_cm-1": 160, "symmetry": "A1 (∥ c)", "relative_intensity": 0, "raman_active": true, "kinetic_energy": "O 73%"}, {"frequency_cm-1": 168, "symmetry": "B2 (∥ b)", "relative_intensity": 2, "raman_active": true, "kinetic_energy": "O 75%", "motion": "shifts H₂O groups"}, {"frequency_cm-1": 180, "symmetry": "B1 (∥ a)", "relative_intensity": 0, "raman_active": true, "kinetic_energy": "O 64%, Si 18%, Li 15%"}, {"frequency_cm-1": 180, "symmetry": "A2", "relative_intensity": null, "raman_active": true, "kinetic_energy": "O 77%"}, {"frequency_cm-1": 185, "symmetry": "A1 (∥ c)", "relative_intensity": 2, "raman_active": true, "kinetic_energy": "O 45%, Li 35%"}, {"frequency_cm-1": 190, "symmetry": "B2 (∥ b)", "relative_intensity": 0, "raman_active": true, "kinetic_energy": "O 62%, Al 16%"}, {"frequency_cm-1": 193, "symmetry": "A2", "relative_intensity": null, "raman_active": true, "kinetic_energy": "O 48%, Li 33%"}, {"frequency_cm-1": 195, "symmetry": "B1 (∥ a)", "relative_intensity": 0, "raman_active": true, "kinetic_energy": "O 63%"}, {"frequency_cm-1": 203, "symmetry": "A1 (∥ c)", "relative_intensity": 0, "raman_active": true, "kinetic_energy": "Li 44%, O 37%"}, {"frequency_cm-1": 209, "symmetry": "B1 (∥ a)", "relative_intensity": 3, "raman_active": true, "kinetic_energy": "Li 57%, O 25%"}, {"frequency_cm-1": 213, "symmetry": "B2 (∥ b)", "relative_intensity": 9, "raman_active": true, "kinetic_energy": "Li 59%, O 22%"}, {"frequency_cm-1": 215, "symmetry": "A1 (∥ c)", "relative_intensity": 3, "raman_active": true, "kinetic_energy": "O 60%, Li 15%"}, {"frequency_cm-1": 216, "symmetry": "A2", "relative_intensity": null, "raman_active": true, "kinetic_energy": "O 41%, Li 32%, Si 18%"}, {"frequency_cm-1": 242, "symmetry": "B2 (∥ b)", "relative_intensity": 0, "raman_active": true, "kinetic_energy": "O 64%"}, {"frequency_cm-1": 246, "symmetry": "B1 (∥ a)", "relative_intensity": 0, "raman_active": true, "kinetic_energy": "O 80%"}, {"frequency_cm-1": 252, "symmetry": "A1 (∥ c)", "relative_intensity": 0, "raman_active": true, "kinetic_energy": "O 69%, Al 16%"}, {"frequency_cm-1": 261, "symmetry": "A2", "relative_intensity": null, "raman_active": true, "kinetic_energy": "O 80%"}, {"frequency_cm-1": 267, "symmetry": "B1 (∥ a)", "relative_intensity": 0, "raman_active": true, "kinetic_energy": "O 35%, Si 32%, Al 18%"}, {"frequency_cm-1": 275, "symmetry": "B2 (∥ b)", "relative_intensity": 0, "raman_active": true, "kinetic_energy": "O 49%, Li 19%, Al 19%"}, {"frequency_cm-1": 277, "symmetry": "A2", "relative_intensity": null, "raman_active": true, "kinetic_energy": "O 49%, Li 31%"}, {"frequency_cm-1": 285, "symmetry": "A2", "relative_intensity": null, "raman_active": true, "kinetic_energy": "Li 52%, O 30%"}, {"frequency_cm-1": 293, "symmetry": "B2 (∥ b)", "relative_intensity": 9, "raman_active": true, "kinetic_energy": "O 69%, Li 20%"}, {"frequency_cm-1": 295, "symmetry": "B1 (∥ a)", "relative_intensity": 0, "raman_active": true, "kinetic_energy": "O 84%"}, {"frequency_cm-1": 297, "symmetry": "A1 (∥ c)", "relative_intensity": 4, "raman_active": true, "kinetic_energy": "O 44%, Li 40%"}, {"frequency_cm-1": 301, "symmetry": "A1 (∥ c)", "relative_intensity": 2, "raman_active": true, "kinetic_energy": "Li 63%, O 32%"}, {"frequency_cm-1": 303, "symmetry": "A2", "relative_intensity": null, "raman_active": true, "kinetic_energy": "O 55%, Li 19%, Al 16%"}, {"frequency_cm-1": 308, "symmetry": "B2 (∥ b)", "relative_intensity": 8, "raman_active": true, "kinetic_energy": "O 61%, Li 15%"}, {"frequency_cm-1": 320, "symmetry": "B1 (∥ a)", "relative_intensity": 3, "raman_active": true, "kinetic_energy": "O 73%"}, {"frequency_cm-1": 322, "symmetry": "A1 (∥ c)", "relative_intensity": 4, "raman_active": true, "kinetic_energy": "Li 45%, O 42%"}, {"frequency_cm-1": 323, "symmetry": "A2", "relative_intensity": null, "raman_active": true, "kinetic_energy": "O 52%, Li 31%"}, {"frequency_cm-1": 329, "symmetry": "B1 (∥ a)", "relative_intensity": 3, "raman_active": true, "kinetic_energy": "Li 60%, O 17%"}, {"frequency_cm-1": 334, "symmetry": "A1 (∥ c)", "relative_intensity": 8, "raman_active": true, "kinetic_energy": "O 69%, Al 21%"}, {"frequency_cm-1": 335, "symmetry": "B2 (∥ b)", "relative_intensity": 7, "raman_active": true, "kinetic_energy": "O 57%, Al 21%"}, {"frequency_cm-1": 345, "symmetry": "A2", "relative_intensity": null, "raman_active": true, "kinetic_energy": "O 77%"}, {"frequency_cm-1": 346, "symmetry": "B2 (∥ b)", "relative_intensity": 13, "raman_active": true, "kinetic_energy": "Li 64%, O 25%"}, {"frequency_cm-1": 347, "symmetry": "B1 (∥ a)", "relative_intensity": 0, "raman_active": true, "kinetic_energy": "Li 31%, O 30%, Al 28%"}, {"frequency_cm-1": 360, "symmetry": "B2 (∥ b)", "relative_intensity": 1, "raman_active": true, "kinetic_energy": "O 49%, Li 30%"}, {"frequency_cm-1": 362, "symmetry": "B1 (∥ a)", "relative_intensity": 40, "raman_active": true, "kinetic_energy": "O 40%, Li 31%, Al 16%"}, {"frequency_cm-1": 367, "symmetry": "A1 (∥ c)", "relative_intensity": 2, "raman_active": true, "kinetic_energy": "O 88%"}, {"frequency_cm-1": 392, "symmetry": "A2", "relative_intensity": null, "raman_active": true, "kinetic_energy": "O 61%, Si 35%"}, {"frequency_cm-1": 410, "symmetry": "B2 (∥ b)", "relative_intensity": 4, "raman_active": true, "kinetic_energy": "O 75%"}, {"frequency_cm-1": 413, "symmetry": "A2", "relative_intensity": null, "raman_active": true, "kinetic_energy": "O 43%, Al 18%, Si 18%"}, {"frequency_cm-1": 414, "symmetry": "B1 (∥ a)", "relative_intensity": 4, "raman_active": true, "kinetic_energy": "O 83%"}, {"frequency_cm-1": 416, "symmetry": "A1 (∥ c)", "relative_intensity": 45, "raman_active": true, "kinetic_energy": "O 71%, Si 22%"}, {"frequency_cm-1": 418, "symmetry": "A2", "relative_intensity": null, "raman_active": true, "kinetic_energy": "O 61%, Al 18%, Si 17%"}, {"frequency_cm-1": 422, "symmetry": "B2 (∥ b)", "relative_intensity": 11, "raman_active": true, "kinetic_energy": "O 64%, Si 24%"}, {"frequency_cm-1": 438, "symmetry": "B1 (∥ a)", "relative_intensity": 14, "raman_active": true, "kinetic_energy": "O 69%"}, {"frequency_cm-1": 445, "symmetry": "A1 (∥ c)", "relative_intensity": 2, "raman_active": true, "kinetic_energy": "O 51%, Al 29%, Si 17%"}, {"frequency_cm-1": 452, "symmetry": "B1 (∥ a)", "relative_intensity": 0, "raman_active": true, "kinetic_energy": "O 68%, Si 21%"}, {"frequency_cm-1": 456, "symmetry": "B2 (∥ b)", "relative_intensity": 2, "raman_active": true, "kinetic_energy": "O 62%, Si 17%"}, {"frequency_cm-1": 463, "symmetry": "A1 (∥ c)", "relative_intensity": 33, "raman_active": true, "kinetic_energy": "H 61%, O 33%", "motion": "turns H₂O groups"}, {"frequency_cm-1": 466, "symmetry": "A2", "relative_intensity": null, "raman_active": true, "kinetic_energy": "H 67%, O 19%", "motion": "turns H₂O groups"}, {"frequency_cm-1": 485, "symmetry": "B2 (∥ b)", "relative_intensity": 4, "raman_active": true, "kinetic_energy": "H 59%, O 25%", "motion": "turns H₂O groups"}, {"frequency_cm-1": 492, "symmetry": "A2", "relative_intensity": null, "raman_active": true, "kinetic_energy": "O 89%"}, {"frequency_cm-1": 496, "symmetry": "A1 (∥ c)", "relative_intensity": 0, "raman_active": true, "kinetic_energy": "O 70%, H 18%"}, {"frequency_cm-1": 497, "symmetry": "B1 (∥ a)", "relative_intensity": 20, "raman_active": true, "kinetic_energy": "H 72%, O 16%", "motion": "turns H₂O groups"}, {"frequency_cm-1": 541, "symmetry": "A1 (∥ c)", "relative_intensity": 0, "raman_active": true, "kinetic_energy": "O 94%"}, {"frequency_cm-1": 545, "symmetry": "A2", "relative_intensity": null, "raman_active": true, "kinetic_energy": "O 84%"}, {"frequency_cm-1": 565, "symmetry": "B1 (∥ a)", "relative_intensity": 0, "raman_active": true, "kinetic_energy": "H 38%, O 36%, Si 18%"}, {"frequency_cm-1": 586, "symmetry": "A2", "relative_intensity": null, "raman_active": true, "kinetic_energy": "H 43%, O 33%"}, {"frequency_cm-1": 589, "symmetry": "B2 (∥ b)", "relative_intensity": 7, "raman_active": true, "kinetic_energy": "H 75%, O 15%", "motion": "turns H₂O groups"}, {"frequency_cm-1": 590, "symmetry": "A1 (∥ c)", "relative_intensity": 24, "raman_active": true, "kinetic_energy": "H 72%", "motion": "turns H₂O groups"}, {"frequency_cm-1": 597, "symmetry": "B1 (∥ a)", "relative_intensity": 17, "raman_active": true, "kinetic_energy": "O 45%, H 27%, Al 20%"}, {"frequency_cm-1": 602, "symmetry": "A2", "relative_intensity": null, "raman_active": true, "kinetic_energy": "O 44%, Al 38%"}, {"frequency_cm-1": 616, "symmetry": "A1 (∥ c)", "relative_intensity": 9, "raman_active": true, "kinetic_energy": "O 44%, Al 41%"}, {"frequency_cm-1": 618, "symmetry": "B2 (∥ b)", "relative_intensity": 10, "raman_active": true, "kinetic_energy": "O 59%, Si 19%"}, {"frequency_cm-1": 631, "symmetry": "B1 (∥ a)", "relative_intensity": 15, "raman_active": true, "kinetic_energy": "O 33%, Al 24%, H 24%"}, {"frequency_cm-1": 637, "symmetry": "B2 (∥ b)", "relative_intensity": 9, "raman_active": true, "kinetic_energy": "O 43%, Si 29%, Al 21%"}, {"frequency_cm-1": 667, "symmetry": "A2", "relative_intensity": null, "raman_active": true, "kinetic_energy": "O 37%, H 30%, Si 18%"}, {"frequency_cm-1": 679, "symmetry": "A1 (∥ c)", "relative_intensity": 4, "raman_active": true, "kinetic_energy": "Si 48%, O 29%, Al 18%"}, {"frequency_cm-1": 703, "symmetry": "B2 (∥ b)", "relative_intensity": 15, "raman_active": true, "kinetic_energy": "Al 43%, O 30%, Si 24%"}, {"frequency_cm-1": 713, "symmetry": "A1 (∥ c)", "relative_intensity": 9, "raman_active": true, "kinetic_energy": "O 32%, Si 30%, Al 26%"}, {"frequency_cm-1": 716, "symmetry": "A2", "relative_intensity": null, "raman_active": true, "kinetic_energy": "Si 45%, Al 30%, O 22%"}, {"frequency_cm-1": 719, "symmetry": "B1 (∥ a)", "relative_intensity": 4, "raman_active": true, "kinetic_energy": "O 38%, Al 23%, Si 22%"}, {"frequency_cm-1": 727, "symmetry": "B1 (∥ a)", "relative_intensity": 2, "raman_active": true, "kinetic_energy": "Al 41%, O 30%, Si 25%"}, {"frequency_cm-1": 739, "symmetry": "B2 (∥ b)", "relative_intensity": 3, "raman_active": true, "kinetic_energy": "Al 37%, O 30%, Si 23%"}, {"frequency_cm-1": 741, "symmetry": "A1 (∥ c)", "relative_intensity": 0, "raman_active": true, "kinetic_energy": "Al 35%, O 30%, Si 17%"}, {"frequency_cm-1": 765, "symmetry": "B2 (∥ b)", "relative_intensity": 8, "raman_active": true, "kinetic_energy": "Si 38%, H 29%, O 23%"}, {"frequency_cm-1": 770, "symmetry": "B1 (∥ a)", "relative_intensity": 0, "raman_active": true, "kinetic_energy": "Si 59%, O 26%"}, {"frequency_cm-1": 784, "symmetry": "A2", "relative_intensity": null, "raman_active": true, "kinetic_energy": "O 31%, Al 27%, Si 23%"}, {"frequency_cm-1": 790, "symmetry": "A2", "relative_intensity": null, "raman_active": true, "kinetic_energy": "H 68%", "motion": "turns H₂O groups"}, {"frequency_cm-1": 793, "symmetry": "A1 (∥ c)", "relative_intensity": 1, "raman_active": true, "kinetic_energy": "H 74%", "motion": "turns H₂O groups"}, {"frequency_cm-1": 799, "symmetry": "B1 (∥ a)", "relative_intensity": 4, "raman_active": true, "kinetic_energy": "H 68%", "motion": "turns H₂O groups"}, {"frequency_cm-1": 803, "symmetry": "B2 (∥ b)", "relative_intensity": 0, "raman_active": true, "kinetic_energy": "H 56%, Si 26%", "motion": "turns H₂O groups"}, {"frequency_cm-1": 957, "symmetry": "A1 (∥ c)", "relative_intensity": 100, "raman_active": true, "kinetic_energy": "O 76%, Si 20%", "motion": "stretches Si–O"}, {"frequency_cm-1": 964, "symmetry": "B2 (∥ b)", "relative_intensity": 18, "raman_active": true, "kinetic_energy": "O 73%, Si 23%", "motion": "stretches Si–O"}, {"frequency_cm-1": 966, "symmetry": "A2", "relative_intensity": null, "raman_active": true, "kinetic_energy": "O 77%, Si 17%", "motion": "stretches Si–O"}, {"frequency_cm-1": 978, "symmetry": "B1 (∥ a)", "relative_intensity": 1, "raman_active": true, "kinetic_energy": "O 75%, Si 21%", "motion": "stretches Si–O"}, {"frequency_cm-1": 991, "symmetry": "B2 (∥ b)", "relative_intensity": 73, "raman_active": true, "kinetic_energy": "O 72%, Si 24%", "motion": "stretches Si–O"}, {"frequency_cm-1": 992, "symmetry": "A2", "relative_intensity": null, "raman_active": true, "kinetic_energy": "O 67%, Si 31%", "motion": "stretches Si–O"}, {"frequency_cm-1": 994, "symmetry": "A1 (∥ c)", "relative_intensity": 36, "raman_active": true, "kinetic_energy": "O 70%, Si 27%", "motion": "stretches Si–O"}, {"frequency_cm-1": 995, "symmetry": "B1 (∥ a)", "relative_intensity": 99, "raman_active": true, "kinetic_energy": "O 66%, Si 31%", "motion": "stretches Si–O"}, {"frequency_cm-1": 999, "symmetry": "A1 (∥ c)", "relative_intensity": 15, "raman_active": true, "kinetic_energy": "O 67%, Si 30%", "motion": "stretches Si–O"}, {"frequency_cm-1": 1019, "symmetry": "B1 (∥ a)", "relative_intensity": 23, "raman_active": true, "kinetic_energy": "O 71%, Si 26%", "motion": "stretches Si–O"}, {"frequency_cm-1": 1022, "symmetry": "B2 (∥ b)", "relative_intensity": 55, "raman_active": true, "kinetic_energy": "O 69%, Si 28%", "motion": "stretches Si–O"}, {"frequency_cm-1": 1049, "symmetry": "A1 (∥ c)", "relative_intensity": 20, "raman_active": true, "kinetic_energy": "O 79%, Si 20%", "motion": "stretches Si–O"}, {"frequency_cm-1": 1054, "symmetry": "A2", "relative_intensity": null, "raman_active": true, "kinetic_energy": "O 74%, Si 16%", "motion": "stretches Si–O"}, {"frequency_cm-1": 1076, "symmetry": "B2 (∥ b)", "relative_intensity": 2, "raman_active": true, "kinetic_energy": "O 77%, Si 21%", "motion": "stretches Si–O"}, {"frequency_cm-1": 1078, "symmetry": "B1 (∥ a)", "relative_intensity": 31, "raman_active": true, "kinetic_energy": "O 81%, Si 16%", "motion": "stretches Si–O"}, {"frequency_cm-1": 1084, "symmetry": "A2", "relative_intensity": null, "raman_active": true, "kinetic_energy": "O 84%", "motion": "stretches Si–O"}, {"frequency_cm-1": 1092, "symmetry": "A1 (∥ c)", "relative_intensity": 19, "raman_active": true, "kinetic_energy": "O 84%", "motion": "stretches Si–O"}, {"frequency_cm-1": 1102, "symmetry": "B2 (∥ b)", "relative_intensity": 14, "raman_active": true, "kinetic_energy": "O 71%, Si 26%", "motion": "stretches Si–O"}, {"frequency_cm-1": 1105, "symmetry": "A2", "relative_intensity": null, "raman_active": true, "kinetic_energy": "O 69%, Si 30%", "motion": "stretches Si–O"}, {"frequency_cm-1": 1106, "symmetry": "B1 (∥ a)", "relative_intensity": 1, "raman_active": true, "kinetic_energy": "O 66%, Si 33%", "motion": "stretches Si–O"}, {"frequency_cm-1": 1625, "symmetry": "A1 (∥ c)", "relative_intensity": 1, "raman_active": true, "kinetic_energy": "H 93%", "motion": "bends H₂O groups"}, {"frequency_cm-1": 1628, "symmetry": "B1 (∥ a)", "relative_intensity": 2, "raman_active": true, "kinetic_energy": "H 93%", "motion": "bends H₂O groups"}, {"frequency_cm-1": 1630, "symmetry": "B2 (∥ b)", "relative_intensity": 6, "raman_active": true, "kinetic_energy": "H 93%", "motion": "bends H₂O groups"}, {"frequency_cm-1": 1637, "symmetry": "A2", "relative_intensity": null, "raman_active": true, "kinetic_energy": "H 93%", "motion": "bends H₂O groups"}, {"frequency_cm-1": 3473, "symmetry": "B1 (∥ a)", "relative_intensity": 4, "raman_active": true, "kinetic_energy": "H 95%", "motion": "stretches O–H"}, {"frequency_cm-1": 3474, "symmetry": "B2 (∥ b)", "relative_intensity": 96, "raman_active": true, "kinetic_energy": "H 95%", "motion": "stretches O–H"}, {"frequency_cm-1": 3481, "symmetry": "A1 (∥ c)", "relative_intensity": 36, "raman_active": true, "kinetic_energy": "H 95%", "motion": "stretches O–H"}, {"frequency_cm-1": 3490, "symmetry": "A2", "relative_intensity": null, "raman_active": true, "kinetic_energy": "H 95%", "motion": "stretches O–H"}, {"frequency_cm-1": 3729, "symmetry": "B1 (∥ a)", "relative_intensity": 37, "raman_active": true, "kinetic_energy": "H 94%", "motion": "stretches O–H"}, {"frequency_cm-1": 3729, "symmetry": "A1 (∥ c)", "relative_intensity": 18, "raman_active": true, "kinetic_energy": "H 94%", "motion": "stretches O–H"}, {"frequency_cm-1": 3730, "symmetry": "B2 (∥ b)", "relative_intensity": 10, "raman_active": true, "kinetic_energy": "H 94%", "motion": "stretches O–H"}, {"frequency_cm-1": 3736, "symmetry": "A2", "relative_intensity": null, "raman_active": true, "kinetic_energy": "H 94%", "motion": "stretches O–H"}]}, "ground_state": {"method": "r²SCAN", "program": "dft", "energy_above_hull_meV_per_atom": 16, "magnetic_order": "none"}, "notes_on_the_results": {"notes": ["The second strongest line, at 995 cm⁻¹, is 99% as strong as the strongest, so a small error could make them change places.", "The Born charges, as means over directions and each element's atoms, are 1.12 for Li, 2.59 for Al, 0.49 for H, 3.01 for Si and −1.54 for O. A line's dipole needn't follow from the mean Born charges, since their principal values run from 0.20 to 1.01 for H and from −2.71 to −0.67 for O."]}, "run_times": {"this_property": ["r²SCAN DFPT Γ-point phonons, permittivity and Born charges with their ground state (46 atoms, 24 k-points, further k-points of its own for the field's response): 5.0 min on 16 vCPUs (Intel Xeon)."]}}